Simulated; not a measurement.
{"formula": "CsSnIF2", "space_group": "Pm", "property": "spin–orbit splittings at the band edges", "method": {"name": "r²SCAN with spin–orbit coupling", "program": "dft", "known_error": "In our tests on 11 semiconductors with no atom heavier than tellurium, r²SCAN's split-off energies were typically 5% under the measured ones (in Carrier and Wei, arXiv:cond-mat/0403409), while its gaps are usually too narrow, and its spin splittings have had only one test against measurement (Sakano et al., arXiv:1205.3005)."}, "notes": ["The bands, and so the gap, were made self-consistent with spin–orbit coupling, with no atom moved.", "Coordinates of k are in the reciprocal axes of the conventional cell.", "The remaining notes are on the crystal's structure and ground state.", "The gap of a halide in r²SCAN+rVV10 is typically 25 to 35% too narrow, by our tests."], "values": {"r²SCAN_gap_without_the_coupling_eV": 3.15, "r²SCAN_gap_with_the_coupling_eV": 3.06, "valence_top_at": "near k = (0.42, 0.5, −0.57)", "conduction_bottom_at": "near k = (0.5, 0.5, −0.48)", "valence_spin_splitting_meV": 100, "valence_spin_splitting_coefficient_α_eV_Å": 0.56, "conduction_spin_splitting_meV": 24, "conduction_spin_splitting_coefficient_α_eV_Å": 0.62}, "structure": {"cell": {"a": 5.439, "b": 4.541, "c": 6.568, "beta": 99.76}, "sites": [["Cs", "1a", 0, 0, 0], ["Sn", "1b", 0.4153, 0.5, 0.6688], ["I", "1b", 0.5501, 0.5, 0.2482], ["F", "1a", 0.4745, 0, 0.7144], ["F", "1b", 0.7855, 0.5, 0.7736]], "relaxed_in": "r²SCAN+rVV10", "starting_structure": "a calculated one from the Alexandria database"}, "ground_state": {"method": "r²SCAN+rVV10", "program": "dft", "energy_above_hull_meV_per_atom": 85, "magnetic_order": "none"}, "notes_on_the_results": {"notes": ["Without the coupling, neither edge is a threefold level that lies clear of the other bands, so no split-off energy is given.", "Spins at the valence edge: the band's two branches lie 103 meV apart. The edge lies 0.130 Å⁻¹ from the zone-boundary point k = (0.5, 0.5, −0.5), where time reversal makes them meet, and 30 meV higher than the band there. Near that point they part by 2αk, with a linear coefficient α of 0.56 eV Å along [1 0 3], 0.18 along [0 1 0], and next to nothing at right angles to both. The edge's offset is partly in a direction with less splitting, and parts the levels only as 0.095 Å⁻¹ would at the largest α. The spins keep mostly to one axis, along [0 1 0]. Their component along it makes up 91% of their squared length, with each direction of k weighted by its splitting squared. Rashba's pattern makes up 78% of the spins' squared length, with the same weights.", "Spins at the conduction edge: the band's two branches lie 24 meV apart. The edge lies 0.020 Å⁻¹ from the zone-boundary point k = (0.5, 0.5, −0.5), where time reversal makes them meet, and 7.3 meV lower than the band there. Near that point they part by 2αk, with a linear coefficient α of 0.62 eV Å roughly along [1 0 −3], 0.06 along [0 1 0], and next to nothing at right angles to both. The spins keep mostly to one axis, along [0 1 0]. Their component along it makes up 99% of their squared length, with each direction of k weighted by its splitting squared. Rashba's pattern makes up 46% of the spins' squared length, with the same weights."]}, "run_times": {"this_property": ["r²SCAN single point, 2 runs (5 atoms): 7 s (60 k-points) and 13 s (224 k-points) on 4 vCPUs (Intel Xeon).", "r²SCAN single point with band energies, 3 runs (5 atoms, 60 k-points): from 7 s (bands at 10 k-points) to 14 s (bands at 128 k-points) on 4 vCPUs (Intel Xeon), summing to 31 s.", "r²SCAN+SOC single point with band energies (5 atoms, 60 k-points, with a search for the band edges over many further k-points): 33 s on 16 vCPUs (Intel Xeon).", "Together these used 12 vCPU-minutes."]}}